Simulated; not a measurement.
{"formula": "Zr7Zn", "space_group": "P4/mmm", "property": "plasma frequency and Fermi velocity", "method": {"name": "r²SCAN", "program": "The DFT code and BoltzTraP2 26.3.1", "known_error": "In our tests on 28 metals, its plasma frequencies missed the measured ones by 13% in the median and were mostly too high, most of all in the magnets Fe and FeSn, at 1.7 and 2.6 times the measured."}, "notes": ["BoltzTraP2 interpolated the bands from 726 irreducible k-points. The sums over the Fermi surface are at 300 K, without spin–orbit coupling. The plasma frequency is Drude's, unscreened. All electrons are taken to have one mean free path λ, which isn't calculated. Correlations that make electrons heavier are left out."], "structure": {"cell": {"a": 4.437, "c": 8.933}, "sites": [["Zr", "1a", 0, 0, 0], ["Zr", "1b", 0, 0, 0.5], ["Zr", "1c", 0.5, 0.5, 0], ["Zr", "4i", 0, 0.5, 0.2583], ["Zn", "1d", 0.5, 0.5, 0.5]], "relaxed_in": "r²SCAN", "starting_structure": "a calculated one from the Alexandria database"}, "values": {"plasma_frequency_eV": 3.24, "rms_fermi_velocity_1e5_m_per_s": 2.86, "resistivity_times_mean_free_path_1e-16_ohm_m2": 14.4, "lowest_plasma_frequency_eV": 2.9, "highest_plasma_frequency_eV": 3.39, "resistivity_times_mean_free_path_along_best_axis_1e-16_ohm_m2": 13.2, "resistivity_times_mean_free_path_along_worst_axis_1e-16_ohm_m2": 17.9}, "ground_state": {"method": "r²SCAN", "program": "dft", "energy_above_hull_meV_per_atom": 68, "magnetic_order": "none"}, "notes_on_the_results": {"notes": ["The plasma frequency is 3.39 eV in the ab plane and 2.90 along c, with a root mean square of 3.24. On their own k-mesh, these sums have 1.08 states per eV and atom at the Fermi level.", "The resistivity times λ is 13.2 × 10⁻¹⁶ Ω m² in the ab plane and 17.9 along c, with a harmonic mean of 14.4."]}, "run_times": {"this_property": ["r²SCAN single point with band energies, 2 runs (8 atoms, 294 k-points): 12 s (bands at 126 k-points) and 14 s (bands at 56 k-points) on 4 vCPUs (AMD EPYC).", "r²SCAN single point with band energies, 5 runs (8 atoms, 294 k-points): from 8 s (bands at 288 k-points) to 15 s (bands at 726 k-points) on 16 vCPUs (AMD EPYC), summing to 58 s.", "BoltzTraP2, band interpolation and Boltzmann transport, 4 runs (8 atoms, 10 bands): from 3 s (56 irreducible k-points) to 6 s (726 irreducible k-points) on 4 vCPUs (AMD EPYC), summing to 17 s.", "Together these used 18 vCPU-minutes."]}}